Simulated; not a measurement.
{"property": "migration barrier, by several methods", "host": "BAs", "host_structure": "zinc-blende", "defect": "interstitial Ge", "charge": 0, "unpaired_electrons": 0, "definition": "The highest point of the lowest path that was found on which the guest can travel without end in at least one direction, counted from the defect's lowest form (a form is a relaxed local minimum), at a fixed charge and spin. As for diffusion in equilibrium, the path needn't pass through that form, though a guest that starts there has to get out of it first. The guest may take a host atom's site while that atom stays beside it (within 3.3 Å for the lowest form, unless the path has a lower one, and about 4.7 Å on the way, or 0.3 Å more in the larger cell). It leaves out the energy to form the defect, and any trapping at others. That path is r²SCAN's, for travel in all three dimensions. A rough first look in r²SCAN tried the charges +4, +2 and 0. This one was taken as the lowest of those over part of the gap. It needn't be the stable one at a given Fermi level.", "in_every_method": "The structures are r²SCAN's, in fixed supercells on the host's r²SCAN lattice, and the other methods' values are at those. A method shares the doubts of those that it builds on. There is no zero-point, thermal or spin–orbit term, and the two functionals have no added dispersion term. The values are for supercells with no spin polarisation, and a state with opposite moments on two parts of the defect can be lower.", "check_against_measurements": "Only the two functionals were set against measurements of anything like this defect. The search can miss a lower form or path, which no later method would mend, and a measured barrier can include trapping or be along a harder direction.", "methods": [{"method": "r²SCAN", "program": "dft", "how": "Plane-wave PAW DFT, on the host's r²SCAN lattice, with the supercell fixed and all atoms free. Forms were relaxed from many starts and joined by climbing-image elastic bands, in r²SCAN at 420 eV, in 64 sites with 2×2×2 k-points. The search then went on from its low forms and hops in 216 sites with one mean-value k-point. In all it took 258 relaxations and 234 bands in r²SCAN. r²SCAN's barrier is from single points on the deciding structures, at 520 eV with 2×2×2 k-points. Those runs were made earlier, and aren't among the times below.", "known_error": "It missed 10 loosely measured barriers of interstitials, most in nitrides, by 0.43 eV on average (at worst 1.15 too low).", "barrier_eV": 2.0}, {"method": "HSE06", "program": "dft", "how": "r²SCAN's value, plus the change from r²SCAN to HSE06 in self-consistent single points, in 64 sites at 520 eV with 2×2×2 k-points.", "known_error": "With its own structures it did about as well as r²SCAN on those.", "barrier_eV": 2.03}, {"method": "RPA+ on r²SCAN's orbitals", "program": "dft", "how": "r²SCAN's value, plus the change from r²SCAN to exact exchange with random-phase correlation and a local short-range correction, evaluated once on r²SCAN's orbitals. That is for the whole cell of 64 sites at 500 eV, without the cores' correlation, at the one k-point (½, ½, 0).", "known_error": "It wasn't checked on this sort of defect, and was no nearer than r²SCAN to other guests' measured barriers. Another k-point moved its change by up to 0.24 eV in a test with a small gap, and by 0.03 or less in four others.", "doubts": ["Some of these results are doubtful; see the notes after them."], "barrier_eV": 1.93, "each_run_with_its_scf": ["14.1 minutes on 32 vCPUs, with 18 GiB", "21.0 minutes on 32 vCPUs, with 18 GiB"], "notes_on_the_results": {"doubts": ["r²SCAN's own value at that k-point differs by 0.40 eV from that with the cell's usual sampling, so the defect's levels disperse or its state differs."]}}, {"method": "RPA+ on HSE06's orbitals", "program": "dft", "how": "HSE06's value, plus the change from HSE06 to exact exchange with random-phase correlation and a local short-range correction, evaluated once on HSE06's orbitals. That is for the whole cell of 64 sites at 500 eV, without the cores' correlation, at the one k-point (½, ½, 0).", "known_error": "It wasn't checked on this sort of defect, and was no nearer than r²SCAN to other guests' measured barriers. Other k-points moved its change by up to 0.05 eV in five hops in Si and Ge.", "doubts": ["Some of these results are doubtful; see the notes after them."], "barrier_eV": 1.95, "each_run_with_its_scf": ["13.6 minutes on 32 vCPUs, with 22 GiB", "17.0 minutes on 32 vCPUs, with 22 GiB"], "notes_on_the_results": {"doubts": ["HSE06's own value at that k-point differs by 0.38 eV from that with the cell's usual sampling, so the defect's levels disperse or its state differs."]}}, {"method": "CCSD(T) embedded in RPA+", "program": "dft", "how": "The value in RPA+ on HSE06's orbitals, plus the change when coupled cluster with singles, doubles and perturbative triples replaces it for a region around the defect, in the same cell and at the same k-point. It keeps about 8 to 11 virtual natural orbitals for each occupied one, with an MP2 correction for more. The rest of the crystal stays in RPA+.", "known_error": "It wasn't checked on this sort of defect, and was no nearer than r²SCAN to other guests' measured barriers. A larger region or more virtual orbitals moved it by up to 0.03 eV in five simple closed-shell hops.", "why_null": "It wasn't run, since a region of whole shells, with all the nearest neighbours of the atoms that change, would have over about 48 occupied orbitals, the limit that was set for these machines' memory.", "barrier_eV": null}], "structures": {"about": "r²SCAN's places in the smaller cell, in Å, of the atoms near the change, at the minimum and then at the saddle, where like atoms are paired by nearness. The saddle needn't lie beside the minimum, so the arrows needn't show a single hop, and an atom's periodic image may be nearer to the guest than the place that is shown.", "unit_cell_ang": [[4.784, 0.0, 0.0], [0.0, 4.784, 0.0], [0.0, 0.0, 4.784]], "supercell_ang": [[0.0, 0.0, 9.568], [9.568, 0.0, 0.0], [0.0, 9.568, 0.0]], "atoms": ["Ge 0.00 0.00 0.00 → -1.04 -1.46 -0.01", "B -0.99 1.89 -1.89 → -0.22 2.03 -1.99", "B 0.45 1.46 -1.46 → -0.20 0.19 0.40", "As -1.62 3.17 -3.17 → -1.46 3.12 -3.14", "As 1.08 0.84 1.86 → 1.00 0.81 1.76", "As -2.06 0.74 -0.74 → -1.48 1.03 -0.82", "As 1.13 0.59 -3.11 → 0.94 0.70 -3.09", "As 1.13 3.11 -0.59 → 0.96 3.11 -0.70", "As -1.42 -1.69 1.69 → -1.71 -2.02 2.10", "As 1.08 -1.86 -0.84 → 1.16 -1.85 -0.82", "B -2.63 -2.91 0.53 → -2.76 -3.03 0.56", "B -2.86 -0.61 -1.95 → -2.58 -0.52 -1.81", "B -0.27 -2.95 -1.91 → -0.24 -2.97 -1.92", "As -1.45 -4.12 -0.68 → -1.48 -4.16 -0.70", "B 2.30 -0.62 -1.95 → 2.18 -0.48 -1.91", "B 2.30 1.95 0.62 → 2.17 1.93 0.51", "As -3.90 -1.79 -0.67 → -3.88 -1.72 -0.66", "B -2.72 4.32 -1.87 → -2.67 4.25 -1.90", "B -2.72 1.87 -4.32 → -2.66 1.87 -4.27", "B -2.86 1.95 0.61 → -2.69 1.97 0.52", "B -0.27 1.91 2.95 → -0.27 1.92 2.94", "As -1.47 -1.70 -3.06 → -1.44 -1.72 -3.08", "As 3.36 0.66 -0.66 → 3.34 0.70 -0.68", "B -0.27 4.27 -4.27 → -0.26 4.25 -4.28", "B 2.16 4.29 -1.88 → 2.15 4.28 -1.89", "B 2.16 1.88 -4.29 → 2.14 1.88 -4.28"]}, "run_times": ["r²SCAN single point, in the DFT code, 2 runs (65 atoms): 14 to 15 s each on 16 vCPUs (AMD EPYC).", "HSE06 single point, in the DFT code, 2 runs (65 atoms): 76 to 86 s each on 16 vCPUs (AMD EPYC, Intel Xeon).", "RPA+ single point on r²SCAN's orbitals, in the DFT code, 2 runs (65 atoms): 844 to 1,261 s each on 32 vCPUs (AMD EPYC, Intel Xeon).", "RPA+ single point on HSE06's orbitals, in the DFT code, 2 runs (65 atoms): 818 to 1,023 s each on 32 vCPUs (AMD EPYC)."]}